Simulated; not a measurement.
{"formula": "Pd2ZrIn", "space_group": "Fm-3m", "property": "relaxed structure and ground state", "method": {"name": "r²SCAN0", "program": "dft", "in_general": "The crystal is relaxed with density functional theory in a plane-wave PAW code, using r²SCAN0, a hybrid of r²SCAN with a quarter of exact exchange, with spin. DFT starts from a learned potential's guess (PET-MAD or PET-OMat) where that lies near the starting structure, and from the starting structure too where the guess goes far. A few collinear magnetic orders are tried wherever a moment survives, and the relaxation keeps the starting symmetry unless such an order lowers it. All this is at 0 K, for perfectly ordered crystals, without zero-point energy, spin–orbit coupling, a Hubbard U or long-range dispersion forces. Here r²SCAN relaxes each crystal first and searches its magnetic orders. r²SCAN0 then relaxes it again on a coarser k-mesh, and its energy is corrected to the usual mesh by the change that r²SCAN shows between the two. In HSE06, where we tested it, that leaves an error of about 2 meV per atom in an insulator, and up to 20 in a metal. Where both functionals give a crystal no moments and a gap of over 0.15 eV, and r²SCAN shows that the coarser mesh displaces its structure, that is corrected in the same way."}, "notes": ["r²SCAN0 began from r²SCAN's result, and ran on a coarser k-mesh. Its energy is corrected to the usual mesh by the change that r²SCAN shows between the two, which in a metal leaves it uncertain by 5 to 20 meV per atom."], "values": {"volume_Å3_per_atom": 17.57, "density_g_per_cm3": 9.9, "formation_energy_eV_per_atom": -0.909, "band_gap_eV": 0.0, "magnetic_order": "none"}, "structure": {"cell": {"a": 6.551}, "sites": [["Pd", "8c", 0.25, 0.25, 0.25], ["Zr", "4a", 0, 0, 0], ["In", "4b", 0.5, 0.5, 0.5]], "relaxed_in": "r²SCAN0", "starting_structure": "a calculated one from the Materials Cloud three-dimensional crystals database, as copied in the data set Massive Atomic Diversity", "before_relaxation": {"space_group": "Fm-3m", "cell": {"a": 6.531}, "sites": [["Pd", "8c", 0.25, 0.25, 0.25], ["Zr", "4a", 0, 0, 0], ["In", "4b", 0.5, 0.5, 0.5]]}}, "notes_on_the_results": {"notes": ["Relaxed Pd₂ZrIn: space group Fm-3m, 4 atoms in the primitive cell, 17.57 Å³ per atom, 9.90 g/cm³", "Neighbours: Pd has 4 In at 2.84 Å, 4 Zr at 2.84 Å and 6 Pd at 3.28 Å. Zr has 8 Pd at 2.84 Å and 6 In at 3.28 Å. In has 8 Pd at 2.84 Å and 6 Zr at 3.28 Å.", "Formation energy: −0.909 eV per atom, from fcc Pd (space group Fm-3m, ferromagnetic in the lowest state that our search found in r²SCAN0, unlike the real metal), ω-Zr (space group P6/mmm; r²SCAN0 puts this form 18 meV per atom lower than hcp Zr) and tetragonal In (space group I4/mmm).", "Magnetism: no moments. No lower state with moments came from a search in r²SCAN, or from a start with high spins in r²SCAN0.", "r²SCAN had relaxed the crystal to 17.81 Å³ per atom.", "Band gap (r²SCAN0): none, so it is a metal."]}, "run_times": {"this_calculation": ["r²SCAN single point, 10 runs: from 3 s (4 atoms, 7×7×7 k-mesh) to 14 s (8 atoms, 256 k-points, spin-polarised, light settings) on 4 vCPUs (AMD EPYC), summing to 72 s.", "r²SCAN relaxation, 2 runs (4 atoms, 4 steps): 7 s (8×8×8 k-mesh) and 15 s (14×14×14 k-mesh) on 4 vCPUs (AMD EPYC).", "r²SCAN0 single point, 3 runs (4 atoms, 7×7×7 k-mesh): from 33 s to 2.6 min (spin-polarised) on 16 vCPUs, summing to 4.5 min.", "r²SCAN0 relaxation (4 atoms, 7×7×7 k-mesh, 5 steps): 2.0 min on 16 vCPUs (AMD EPYC).", "Together these used 1.8 vCPU-hours."]}}